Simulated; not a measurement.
{"material": "Ca₅Au₂ on c-BN(110)", "family": "contacts to nitride semiconductors", "design": {"semiconductor": "c-BN", "face": "(110)", "contact": "Ca5Au2"}, "name": "Ca₅Au₂ on c-BN(110)", "semiconductor": "c-BN", "semiconductor_face": "(110)", "contact": "Ca5Au2", "contact_structure": "relaxed from COD 1510371", "contact_space_group": "C2/c", "spin": "none, so any magnetic order is left out", "terminating_element": null, "segregated_element": null, "method": "Periodic cells of alternating semiconductor and contact, each with two interfaces and its own orientation of the contact, which takes the strain. The learned potential PET-MAD chose each cell's endings and arrangement. Our DFT code then relaxed all but the semiconductor's middle in r²SCAN (PAW, 480 eV). A barrier joins r²SCAN's Fermi level to the bulk's HSE06 band edges through the electrostatic potential in that middle, with spin–orbit coupling in the valence edge. It and the interface energy are means of the cell's two interfaces. The interface energy is against the bulk semiconductor and the strained contact, whose strain energy is the learned potential's, at the chemical potentials given, which are in the middle of any range that is left free, and against the pure element for any added atoms. That with no reservoir has each cell at the potentials that favour it least, of those that the two crystals allow. A relaxation has settled once its forces are under 0.12 eV/Å and the next step promises under 0.03 eV, or once they are under 0.35 eV/Å and two steps have gained under 0.03 eV.", "check_against_measurements": {"summary": "This method failed its comparison with measurements on such contacts. Against published electron barriers of 13 contacts on GaN and AlN, it was 1.16 eV off (root mean square), though studies of n-type and p-type layers differ by more than that among themselves. Within one study, the difference between two contacts was 1.00 eV off, which is worse than the 0.42 eV of predicting none. AlGaN₂, BN, most compounds and interface energies are unchecked. That comparison came before the search was made to favour stoichiometric faces, and a rerun of most of its cases was still worse than predicting none. The calculated gaps of GaN and AlN are 3.15 and 5.61 eV, against a measured 3.43 (Liu et al., MRS Proceedings) and 6.02 (Physical Review B 82, 075208, 2010). So these values are this method's, and aren't known to be a real contact's.", "properties": {}}, "notes": ["with one cell, the barrier is that of the arrangement found, and another search could give a different one", "every interface is clean and at 0 K; the search lets the outer 3 to 4 Å of each crystal mix, which for a reactive metal can take up most or all of the contact, as that may be only 11 Å thick", "the search is short and can miss the lowest arrangement, and the barriers have no image lowering or band bending", "the k-mesh is shifted to leave out the zone's centre, so states at a band's very edge aren't sampled; a negative barrier means that the Fermi level lies in the band, and its size is rough", "VASP supplied the band edges' small steps from the k-mesh to the true extrema, and the spin–orbit shift", "in choosing the cells, any more or less N than a stoichiometric face has was priced at whichever end of the semiconductor's range of chemical potentials favours it least"], "electron_barrier_eV": 2.19, "hole_barrier_eV": 3.59, "hse06_band_gap_eV": 5.78, "interface_energy_J_per_m2": 2.52, "interface_energy_with_no_reservoir_J_per_m2": 2.89, "values_are": "means over the cells", "cells_without_a_result": 0, "barrier_standard_error_eV": 0.27, "barrier_standard_error_is": "from the 0.27 eV by which such a contact's cells usually scatter", "chemical_potentials_against_the_elements_eV": {"B": -1.32, "N": -1.32, "Ca": -0.4, "Au": -1.0}, "cells": [{"contact_face": "(100)", "contact_strains_percent": [4.8, -0.6], "area_angstrom2": 55.4, "formula": "Au6B90Ca18N91", "electron_barrier_eV": 2.19, "hole_barrier_eV": 3.59, "interface_energy_J_per_m2": 2.52, "rough_electron_barriers_at_the_semiconductors_upper_and_lower_faces_from_the_field_in_its_middle_eV": [1.95, 2.43], "k_mesh": [4, 4, 1], "largest_force_eV_per_angstrom": 0.126, "relaxation_settled": true, "thickest_mixed_layer_angstrom": 0.2, "contact_atoms": 24, "contact_atoms_over_3.6_angstrom_from_the_semiconductors": 15, "structure_from_the_learned_potential": {"lattice_angstrom": [[0.0, 7.227, 0.0], [-7.665, 0.0, 0.0], [-3.567, -0.7, 33.737]], "species": ["Ca", "Ca", "Au", "Au", "Ca", "Ca", "Ca", "N", "Ca", "B", "N", "N", "N", "N", "N", "N", "B", "B", "B", "B", "B", "N", "N", "N", "B", "B", "B", "N", "N", "B", "B", "N", "B", "N", "B", "N", "N", "N", "N", "N", "B", "B", "B", "B", "B", "B", "B", "N", "N", "N", "N", "N", "B", "N", "B", "B", "B", "N", "N", "N", "B", "N", "N", "B", "N", "B", "B", "B", "B", "N", "N", "N", "N", "N", "N", "B", "B", "B", "B", "B", "B", "N", "N", "N", "N", "N", "N", "B", "B", "B", "B", "B", "B", "N", "N", "N", "N", "N", "N", "B", "B", "B", "B", "B", "B", "N", "N", "N", "N", "N", "N", "B", "B", "B", "B", "B", "B", "N", "N", "N", "N", "N", "N", "B", "B", "B", "B", "B", "B", "N", "N", "N", "N", "N", "N", "B", "B", "B", "B", "B", "B", "B", "B", "B", "B", "B", "B", "N", "N", "N", "N", "N", "N", "B", "B", "B", "B", "B", "B", "N", "N", "N", "N", "N", "N", "B", "B", "B", "B", "B", "B", "N", "N", "N", "N", "N", "N", "B", "B", "B", "B", "B", "B", "N", "N", "N", "N", "N", "N", "Ca", "Ca", "Ca", "Ca", "Au", "Au", "Ca", "Ca", "Ca", "Ca", "Au", "Au", "Ca", "Ca", "Ca", "Ca"], "cartesian_positions_angstrom": [[-5.256, 6.365, -14.297], [-1.456, 1.244, -13.949], [-0.458, 5.401, -13.815], [-4.447, 2.019, -13.783], [-2.642, 3.883, -11.871], [-6.558, 3.416, -11.822], [-7.211, 0.02, -11.588], [-1.282, 1.638, -11.56], [-3.322, 0.316, -11.413], [-1.264, 2.157, -10.212], [-2.567, 5.855, -9.996], [-2.582, 2.726, -9.66], [-7.624, 2.719, -9.66], [-5.105, 6.206, -9.641], [-5.118, 2.629, -9.616], [-0.012, 6.165, -9.612], [-1.3, 5.462, -9.422], [-3.824, 5.465, -9.42], [-3.817, 2.009, -9.351], [-6.399, 1.968, -9.35], [-6.387, 5.537, -9.325], [-3.81, 0.847, -8.372], [-6.403, 0.844, -8.361], [-1.279, 4.454, -8.319], [-0.006, 3.56, -8.32], [-2.543, 3.565, -8.318], [-5.109, 7.195, -8.318], [-6.383, 4.459, -8.308], [-3.831, 4.467, -8.31], [-5.108, 3.598, -8.27], [-0.044, -0.03, -8.279], [-1.281, 0.799, -8.28], [-2.518, 0.122, -8.091], [0.001, 2.674, -7.04], [-1.273, 1.765, -7.033], [-2.556, 2.678, -7.037], [-2.567, 6.287, -7.035], [-5.11, 6.31, -7.036], [-5.113, 2.683, -7.021], [-7.659, 6.288, -7.017], [-1.269, 5.392, -6.996], [-3.844, 5.403, -6.992], [-6.393, 1.786, -6.987], [-6.388, 5.408, -6.973], [-3.833, 1.821, -6.957], [0.001, 3.596, -5.74], [-2.552, 3.598, -5.737], [-1.276, 0.89, -5.738], [-3.834, 4.502, -5.746], [-6.378, 4.494, -5.743], [-3.828, 0.883, -5.746], [-6.395, 0.885, -5.746], [-5.115, -0.006, -5.738], [-1.279, 4.496, -5.75], [-0.006, -0.016, -5.728], [-5.105, 3.598, -5.714], [-2.545, -0.004, -5.707], [-0.003, 2.702, -4.477], [-2.554, 6.31, -4.47], [-2.554, 2.703, -4.473], [-1.277, 1.8, -4.456], [-5.111, 6.318, -4.478], [-5.109, 2.691, -4.464], [-3.834, 5.414, -4.454], [-7.664, 6.313, -4.471], [-6.387, 5.413, -4.454], [-1.273, 5.41, -4.456], [-6.393, 1.802, -4.454], [-3.826, 1.803, -4.451], [-1.278, 4.517, -3.194], [-1.278, 0.903, -3.194], [-6.387, 4.517, -3.194], [-6.387, 0.903, -3.194], [-3.832, 4.517, -3.194], [-3.832, 0.903, -3.194], [0.0, 0.0, -3.194], [0.0, 3.613, -3.194], [-5.11, 0.0, -3.194], [-5.11, 3.613, -3.194], [-2.555, 0.0, -3.194], [-2.555, 3.613, -3.194], [0.0, 6.323, -1.916], [0.0, 2.71, -1.916], [-5.11, 6.323, -1.916], [-5.11, 2.71, -1.916], [-2.555, 6.323, -1.916], [-2.555, 2.71, -1.916], [-6.387, 1.807, -1.916], [-6.387, 5.42, -1.916], [-3.832, 1.807, -1.916], [-3.832, 5.42, -1.916], [-1.278, 1.807, -1.916], [-1.278, 5.42, -1.916], [-6.387, 0.903, -0.639], [-6.387, 4.517, -0.639], [-3.832, 0.903, -0.639], [-3.832, 4.517, -0.639], [-1.278, 0.903, -0.639], [-1.278, 4.517, -0.639], [-5.11, 3.613, -0.639], [-5.11, 7.227, -0.639], [-2.555, 3.613, -0.639], [-2.555, 7.227, -0.639], [0.0, 3.613, -0.639], [0.0, 7.227, -0.639], [-5.11, 2.71, 0.639], [-5.11, 6.323, 0.639], [-2.555, 2.71, 0.639], [-2.555, 6.323, 0.639], [-7.665, 2.71, 0.639], [-7.665, 6.323, 0.639], [-3.832, 5.42, 0.639], [-3.832, 1.807, 0.639], [-1.278, 5.42, 0.639], [-1.278, 1.807, 0.639], [-6.387, 5.42, 0.639], [-6.387, 1.807, 0.639], [-3.832, 4.517, 1.916], [-3.832, 0.903, 1.916], [-1.278, 4.517, 1.916], [-1.278, 0.903, 1.916], [-6.387, 4.517, 1.916], [-6.387, 0.903, 1.916], [-2.555, 0.0, 1.916], [-2.555, 3.613, 1.916], [0.0, 0.0, 1.916], [0.0, 3.613, 1.916], [-5.11, 0.0, 1.916], [-5.11, 3.613, 1.916], [-2.555, 6.323, 3.194], [-2.555, 2.71, 3.194], [0.0, 6.323, 3.194], [0.0, 2.71, 3.194], [-5.11, 6.323, 3.194], [-5.11, 2.71, 3.194], [-1.278, 1.807, 3.194], [-1.278, 5.42, 3.194], [-6.387, 1.807, 3.194], [-6.387, 5.42, 3.194], [-3.832, 1.807, 3.194], [-3.832, 5.42, 3.194], [-5.111, -0.01, 4.45], [-2.555, -0.009, 4.452], [-0.004, 3.604, 4.454], [-7.665, -0.011, 4.452], [-5.113, 3.603, 4.454], [-2.556, 3.6, 4.45], [-3.834, 4.499, 4.474], [-3.835, 0.889, 4.478], [-1.278, 0.888, 4.479], [-6.389, 0.887, 4.481], [-1.282, 4.5, 4.476], [-6.392, 4.5, 4.48], [-3.838, 5.406, 5.697], [-1.28, 1.797, 5.71], [-3.836, 1.796, 5.709], [-1.283, 5.405, 5.707], [-6.391, 1.798, 5.711], [-6.39, 5.408, 5.709], [-5.115, 6.301, 5.754], [-2.557, 2.686, 5.755], [-2.56, 6.297, 5.754], [-7.67, 6.295, 5.757], [-5.115, 2.685, 5.759], [-0.003, 2.688, 5.764], [-7.67, -0.025, 7.016], [-5.114, -0.016, 7.019], [-2.564, -0.02, 7.013], [-2.557, 3.585, 7.024], [-5.117, 3.586, 7.025], [-0.006, 3.591, 7.028], [-3.837, 4.447, 7.048], [-3.837, 0.852, 7.062], [-1.284, 0.843, 7.066], [-6.395, 0.85, 7.067], [-1.282, 4.458, 7.067], [-6.394, 4.456, 7.078], [-3.834, 5.544, 8.017], [-1.286, 1.935, 8.079], [-3.827, 1.947, 8.067], [-6.374, 5.548, 8.08], [-1.277, 5.542, 8.084], [-6.392, 1.937, 8.096], [-2.566, 6.209, 8.325], [-5.094, 6.22, 8.33], [-7.657, 6.221, 8.346], [-2.554, 2.614, 8.344], [-5.106, 2.609, 8.356], [-0.014, 2.603, 8.382], [-7.53, 0.009, 10.555], [-3.733, 6.425, 10.555], [-0.864, 3.508, 10.712], [-4.691, 2.824, 10.876], [-6.255, 5.107, 12.048], [-2.333, 1.246, 12.066], [-1.192, 6.231, 13.685], [-5.009, 0.069, 13.701], [-2.65, 2.867, 14.529], [-6.507, 3.46, 14.513], [-0.919, 4.705, 16.435], [-4.744, 1.589, 16.379], [-3.61, 6.009, 16.855], [-7.374, 0.274, 16.823], [-2.451, 2.596, 18.143], [-6.266, 3.558, 18.158]]}, "structure_relaxed_in_r2scan": {"lattice_angstrom": [[0.0, 7.227, 0.0], [-7.665, 0.0, 0.0], [-3.319, -0.801, 33.705]], "species": ["Ca", "Ca", "Au", "Au", "Ca", "Ca", "Ca", "N", "Ca", "B", "N", "N", "N", "N", "N", "N", "B", "B", "B", "B", "B", "N", "N", "N", "B", "B", "B", "N", "N", "B", "B", "N", "B", "N", "B", "N", "N", "N", "N", "N", "B", "B", "B", "B", "B", "B", "B", "N", "N", "N", "N", "N", "B", "N", "B", "B", "B", "N", "N", "N", "B", "N", "N", "B", "N", "B", "B", "B", "B", "N", "N", "N", "N", "N", "N", "B", "B", "B", "B", "B", "B", "N", "N", "N", "N", "N", "N", "B", "B", "B", "B", "B", "B", "N", "N", "N", "N", "N", "N", "B", "B", "B", "B", "B", "B", "N", "N", "N", "N", "N", "N", "B", "B", "B", "B", "B", "B", "N", "N", "N", "N", "N", "N", "B", "B", "B", "B", "B", "B", "N", "N", "N", "N", "N", "N", "B", "B", "B", "B", "B", "B", "B", "B", "B", "B", "B", "B", "N", "N", "N", "N", "N", "N", "B", "B", "B", "B", "B", "B", "N", "N", "N", "N", "N", "N", "B", "B", "B", "B", "B", "B", "N", "N", "N", "N", "N", "N", "B", "B", "B", "B", "B", "B", "N", "N", "N", "N", "N", "N", "Ca", "Ca", "Ca", "Ca", "Au", "Au", "Ca", "Ca", "Ca", "Ca", "Au", "Au", "Ca", "Ca", "Ca", "Ca"], "cartesian_positions_angstrom": [[-5.408, 6.515, -14.361], [-1.591, 1.202, -13.976], [-0.559, 5.452, -13.909], [-4.488, 2.134, -13.961], [-2.692, 3.767, -12.003], [-6.612, 3.226, -11.852], [-7.447, 0.005, -11.582], [-1.392, 1.724, -11.577], [-3.545, 0.359, -11.392], [-1.284, 2.276, -10.235], [-2.558, 6.238, -9.606], [-2.58, 2.826, -9.651], [-7.657, 2.797, -9.662], [-5.103, 6.265, -9.582], [-5.108, 2.712, -9.621], [0.002, 6.23, -9.547], [-1.28, 5.579, -9.32], [-3.834, 5.574, -9.308], [-3.827, 2.112, -9.369], [-6.402, 1.908, -9.598], [-6.379, 5.589, -9.294], [-3.818, 0.935, -8.358], [-6.399, 0.919, -8.345], [-1.279, 4.507, -8.303], [-0.012, 3.591, -8.368], [-2.538, 3.622, -8.327], [-5.121, 7.284, -8.338], [-6.379, 4.5, -8.302], [-3.836, 4.512, -8.288], [-5.112, 3.617, -8.324], [-0.03, 0.056, -8.302], [-1.278, 0.843, -8.264], [-2.513, 0.057, -8.307], [0.001, 2.703, -7.049], [-1.273, 1.78, -7.073], [-2.554, 2.708, -7.036], [-2.567, 6.319, -7.011], [-5.109, 6.345, -7.024], [-5.11, 2.711, -7.028], [-7.655, 6.315, -7.001], [-1.274, 5.43, -6.987], [-3.836, 5.436, -6.984], [-6.394, 1.81, -7.042], [-6.388, 5.432, -6.986], [-3.827, 1.826, -7.01], [-0.0, 3.599, -5.764], [-2.551, 3.605, -5.755], [-1.278, 0.901, -5.737], [-3.836, 4.51, -5.74], [-6.384, 4.511, -5.743], [-3.831, 0.907, -5.749], [-6.388, 0.905, -5.749], [-5.112, 0.01, -5.748], [-1.276, 4.508, -5.743], [-0.003, 0.002, -5.742], [-5.112, 3.608, -5.746], [-2.55, 0.003, -5.744], [-0.001, 2.709, -4.472], [-2.556, 6.322, -4.464], [-2.554, 2.71, -4.47], [-1.277, 1.802, -4.477], [-5.11, 6.325, -4.468], [-5.11, 2.708, -4.467], [-3.833, 5.42, -4.467], [-7.664, 6.322, -4.463], [-6.388, 5.42, -4.467], [-1.277, 5.419, -4.467], [-6.39, 1.808, -4.475], [-3.83, 1.81, -4.471], [-1.278, 4.517, -3.194], [-1.278, 0.903, -3.194], [-6.387, 4.517, -3.194], [-6.387, 0.903, -3.194], [-3.832, 4.517, -3.194], [-3.832, 0.903, -3.194], [0.0, 0.0, -3.194], [0.0, 3.613, -3.194], [-5.11, 0.0, -3.194], [-5.11, 3.613, -3.194], [-2.555, 0.0, -3.194], [-2.555, 3.613, -3.194], [0.0, 6.323, -1.916], [0.0, 2.71, -1.916], [-5.11, 6.323, -1.916], [-5.11, 2.71, -1.916], [-2.555, 6.323, -1.916], [-2.555, 2.71, -1.916], [-6.387, 1.807, -1.916], [-6.387, 5.42, -1.916], [-3.832, 1.807, -1.916], [-3.832, 5.42, -1.916], [-1.278, 1.807, -1.916], [-1.278, 5.42, -1.916], [-6.387, 0.903, -0.639], [-6.387, 4.517, -0.639], [-3.832, 0.903, -0.639], [-3.832, 4.517, -0.639], [-1.278, 0.903, -0.639], [-1.278, 4.517, -0.639], [-5.11, 3.613, -0.639], [-5.11, 7.227, -0.639], [-2.555, 3.613, -0.639], [-2.555, 7.227, -0.639], [0.0, 3.613, -0.639], [0.0, 7.227, -0.639], [-5.11, 2.71, 0.639], [-5.11, 6.323, 0.639], [-2.555, 2.71, 0.639], [-2.555, 6.323, 0.639], [-7.665, 2.71, 0.639], [-7.665, 6.323, 0.639], [-3.832, 5.42, 0.639], [-3.832, 1.807, 0.639], [-1.278, 5.42, 0.639], [-1.278, 1.807, 0.639], [-6.387, 5.42, 0.639], [-6.387, 1.807, 0.639], [-3.832, 4.517, 1.916], [-3.832, 0.903, 1.916], [-1.278, 4.517, 1.916], [-1.278, 0.903, 1.916], [-6.387, 4.517, 1.916], [-6.387, 0.903, 1.916], [-2.555, 0.0, 1.916], [-2.555, 3.613, 1.916], [0.0, 0.0, 1.916], [0.0, 3.613, 1.916], [-5.11, 0.0, 1.916], [-5.11, 3.613, 1.916], [-2.555, 6.323, 3.194], [-2.555, 2.71, 3.194], [0.0, 6.323, 3.194], [0.0, 2.71, 3.194], [-5.11, 6.323, 3.194], [-5.11, 2.71, 3.194], [-1.278, 1.807, 3.194], [-1.278, 5.42, 3.194], [-6.387, 1.807, 3.194], [-6.387, 5.42, 3.194], [-3.832, 1.807, 3.194], [-3.832, 5.42, 3.194], [-5.116, 0.002, 4.471], [-2.553, -0.001, 4.469], [0.0, 3.608, 4.478], [-7.662, -0.003, 4.474], [-5.114, 3.607, 4.474], [-2.551, 3.613, 4.467], [-3.834, 4.514, 4.462], [-3.833, 0.902, 4.469], [-1.276, 0.9, 4.469], [-6.389, 0.902, 4.476], [-1.276, 4.515, 4.473], [-6.388, 4.512, 4.473], [-3.834, 5.427, 5.708], [-1.275, 1.807, 5.729], [-3.835, 1.815, 5.725], [-1.274, 5.422, 5.751], [-6.388, 1.8, 5.776], [-6.391, 5.421, 5.733], [-5.112, 6.325, 5.744], [-2.552, 2.709, 5.738], [-2.555, 6.326, 5.74], [-7.663, 6.322, 5.75], [-5.113, 2.706, 5.749], [-0.002, 2.704, 5.758], [-7.644, 0.007, 7.064], [-5.122, 0.028, 7.06], [-2.563, 0.003, 7.052], [-2.544, 3.632, 7.038], [-5.112, 3.6, 7.062], [-0.016, 3.604, 7.077], [-3.832, 4.494, 7.002], [-3.833, 0.902, 7.042], [-1.278, 0.88, 7.05], [-6.383, 0.898, 7.07], [-1.281, 4.512, 7.047], [-6.39, 4.487, 7.056], [-3.834, 5.59, 7.979], [-1.283, 1.995, 8.061], [-3.824, 2.015, 8.059], [-6.384, 5.585, 8.077], [-1.289, 5.527, 8.232], [-6.378, 1.876, 8.391], [-2.593, 6.273, 8.29], [-5.093, 6.247, 8.301], [-7.649, 6.27, 8.299], [-2.551, 2.682, 8.296], [-5.076, 2.695, 8.319], [-0.034, 2.669, 8.336], [-7.474, 0.069, 10.422], [-3.739, 6.428, 10.447], [-0.871, 3.488, 10.514], [-4.802, 2.811, 10.712], [-6.275, 5.154, 11.978], [-2.404, 1.234, 11.946], [-1.153, 6.218, 13.546], [-4.961, 0.106, 13.62], [-2.456, 2.77, 14.45], [-6.298, 3.592, 14.473], [-0.784, 4.718, 16.323], [-4.621, 1.61, 16.276], [-3.511, 5.981, 16.758], [-7.28, 0.32, 16.708], [-2.35, 2.607, 18.088], [-6.139, 3.551, 18.124]]}}], "notes_on_the_results": {"notes": ["the search could add or remove atoms at the chemical potentials given, as if from a reservoir, and the interface energy includes what that gained; had the two crystals been their only source, with pure elements left over, the same cells would give 2.89 J/m², or less if those elements reacted in turn"]}, "run_times": ["structure search with the learned potential PET-MAD (205 atoms): 1,061 s on 16 vCPUs (Intel Xeon).", "r²SCAN relaxation in our DFT code (205 atoms): 625 s on 16 vCPUs (Intel Xeon).", "r²SCAN single point in our DFT code (205 atoms): 1,008 s on 16 vCPUs (Intel Xeon)."]}